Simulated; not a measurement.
{"formula": "Eu2BiNbO6", "space_group": "C2/m", "property": "refractive index and optical absorption", "method": {"name": "r²SCAN by independent particles, moved to HSE06's gap, without excitons, local fields, phonons or spin–orbit coupling", "program": "dft", "known_error": "Our tests don't cover a spectrum that fails its checks."}, "notes": ["Coordinates of k are in the reciprocal axes of the conventional cell.", "The remaining notes are on the crystal's structure and ground state.", "r²SCAN can make the volume of a compound of divalent Eu 5% too small.", "r²SCAN puts europium's filled 4f states too high, so the real gap may be much wider than r²SCAN's.", "r²SCAN can choose the wrong magnetic order, or give one to a crystal that really has none."], "caution": "Some of these results are doubtful; see the notes after them.", "values": {"refractive_index_at_589_nm": null, "onset_of_direct_absorption_at_1_per_μm_eV": null}, "structure": {"cell": {"a": 10.042, "b": 5.861, "c": 5.96, "beta": 123.69}, "sites": [["Eu", "4i", 0.2463, 0, 0.7231], ["Bi", "2a", 0, 0, 0], ["Nb", "2d", 0, 0.5, 0.5], ["O", "4i", 0.2771, 0, 0.162], ["O", "8j", 0.0685, 0.2619, 0.3432]], "relaxed_in": "r²SCAN", "starting_structure": "a calculated one from the Open Quantum Materials Database"}, "ground_state": {"method": "r²SCAN", "program": "dft", "energy_above_hull_meV_per_atom": 146, "magnetic_order": "ferromagnetic", "kind_of_order_is_decided_in_this_method": false}, "notes_on_the_results": {"notes": ["The unshifted direct gap is under 0.15 eV. The dipoles grow as one over that gap, and a shift doesn't shrink them, so the absorption near the edge can be far too high. So none of the figures in these notes is given as a value.", "Optical spectrum by independent particles, in the DFT code with r²SCAN, without excitons, local fields, phonons or spin–orbit coupling. Every transition is moved up by 1.21 eV, which makes the least direct gap 1.32 eV, as in HSE06. The band gap in HSE06 is 1.26 eV, and without phonons nothing is absorbed between the two.", "The transition across r²SCAN's least direct gap, at the zone-boundary point k = (0, 0, 0.5), is weak: its Kane energy 2|p|²/m is 0.01 eV, as a mean over polarisations. The first one at that point whose mean Kane energy is 1 eV or more lies 2.48 eV higher.", "Averaged over polarisations, absorption reaches 1 per μm (10⁴ cm⁻¹) at 1.38 eV, which is 0.13 eV above the band gap of 1.26 eV, and 10 per μm at 1.60 eV. At 589 nm (2.10 eV) it is 34 per μm.", "Some polarisation reaches 1 per μm at 1.32 eV, and at 1.45 eV all of them do, a spread of 0.13 eV. The first polarisation lies along b and the last nearly perpendicular to the ab plane, 90° apart.", "Up to 8 eV, the mean ε₂, smoothed by 0.1 eV, has 5 peaks, of which the lowest in energy and the most prominent are 9.0 at 1.9 eV, 3.7 at 4.8 eV, 7.2 at 6.2 eV and 7.2 at 7.1 eV.", "With the ions held, the mean permittivity is 7.36 in the static limit, for a long-wave index of 2.71 and a birefringence of 0.101. At 589 nm the mean refractive index is 2.29 (2.03 along b, 2.40 at 20° from a and 2.46 at 14° from c), with a birefringence of 0.424. That photon's energy lies above the direct gap, so the index there is the real part of a complex one, and can change fast with the wavelength. The mean index doesn't rise from 656 nm to 486, where it is 3.16 and 1.60, so it has no Abbe number.", "Sunlight (AM1.5G) offers 37.3 mA/cm² above the band gap of 1.26 eV, of which a film 500 nm thick on a mirror, with no reflection at its front, absorbs 33.9 by direct transitions. With only the radiative loss of a perfect absorber with that gap, the film's efficiency would be 29.9%.", "The shift exceeds the gap that it corrects, so the strength of the absorption near the edge is uncertain. In a magnet one shift for all transitions is crude, and those within an ion's own shell, which colour many such crystals, are missing. With Bi, spin–orbit coupling could lower the edge by anything from almost nothing to about 1.2 eV, and no value from this spectrum is corrected for that. If p, d or f levels of Bi form a band edge, spin–orbit coupling mixes them, which can brighten a weak or forbidden transition, though not one that parity forbids, and can shrink the spread between polarisations. r²SCAN misplaces the f levels of Eu, so the transitions from or to them are unreliable.", "The remaining notes are on the crystal's structure and ground state.", "Going by its formulas, the lowest mixture of competing phases holds more trivalent Eu than the crystal does. r²SCAN binds that ion too weakly, and so puts the crystal too low against that mixture.", "The magnetic order is undecided, since the lowest states are too close to rank with confidence."]}, "run_times": {"this_property": ["HSE06 single point with band energies (10 atoms, 48 k-points, bands at 5 k-points, spin-polarised): 28 s on 16 vCPUs (Intel Xeon).", "r²SCAN single point with independent-particle optics (10 atoms, 600 k-points, 117 bands, k·p interpolation between the k-points, spin-polarised): 2.8 min on 16 vCPUs (Intel Xeon).", "r²SCAN single point with independent-particle optics (10 atoms, 600 k-points, 1 k-point for the optics, 42 empty bands, spin-polarised): 1.8 min on 16 vCPUs (Intel Xeon).", "Together these used 81 vCPU-minutes."]}}